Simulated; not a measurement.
{"formula": "InOF", "space_group": "Pmmn", "property": "spin–orbit splittings at the band edges", "method": {"name": "r²SCAN with spin–orbit coupling", "program": "dft", "known_error": "In our tests on 11 semiconductors with no atom heavier than tellurium, r²SCAN's split-off energies were typically 5% under the measured ones (in Carrier and Wei, arXiv:cond-mat/0403409), while its gaps are usually too narrow, and its spin splittings have had only one test against measurement (Sakano et al., arXiv:1205.3005)."}, "notes": ["The bands, and so the gap, were made self-consistent with spin–orbit coupling, with no atom moved.", "The crystal has an inversion, which with time reversal keeps every level twofold, so no band's spins are split.", "Coordinates of k are in the reciprocal axes of the conventional cell.", "The remaining notes are on the crystal's structure and ground state.", "The gap of an oxide of Zn, Cd, In or tetravalent Sn in r²SCAN+rVV10 is often half the real one."], "caution": "The crystal's structure or ground state is in some doubt; see the notes after the results.", "structure": {"origin_choice": 2, "cell": {"a": 3.394, "b": 4.038, "c": 5.577}, "sites": [["In", "2a", 0.25, 0.25, 0.1849], ["O", "2b", 0.25, 0.75, 0.0751], ["F", "2b", 0.25, 0.75, 0.5799]], "relaxed_in": "r²SCAN+rVV10", "starting_structure": "a guess, made by putting other elements into a known structure and scaling its cell"}, "values": {"r²SCAN_gap_without_the_coupling_eV": 2.13, "r²SCAN_gap_with_the_coupling_eV": 2.13, "valence_top_at": "near k = (0.32, 0.42, 0.5)", "conduction_bottom_at": "Γ", "valence_spin_splitting_meV": 0, "valence_spin_splitting_coefficient_α_eV_Å": 0, "conduction_spin_splitting_meV": 0, "conduction_spin_splitting_coefficient_α_eV_Å": 0}, "ground_state": {"method": "r²SCAN+rVV10", "program": "dft", "energy_above_hull_meV_per_atom": 70, "magnetic_order": "none"}, "notes_on_the_results": {"notes": ["Without the coupling, neither edge is a threefold level that lies clear of the other bands, so no split-off energy is given.", "The remaining notes are on the crystal's structure and ground state.", "The crystal's relaxation moved far from the starting structure.", "The crystal lies 70 meV per atom above another structure of this formula, one from the Materials Project in space group Fddd."]}, "run_times": {"this_property": ["r²SCAN single point, 2 runs (6 atoms): 7 s (120 k-points) and 11 s (480 k-points) on 4 vCPUs (Intel Xeon).", "r²SCAN single point with band energies, 4 runs (6 atoms, 120 k-points): from 5 s (bands at 5 k-points) to 12 s (bands at 149 k-points) on 4 vCPUs (Intel Xeon), summing to 35 s.", "r²SCAN+SOC single point with band energies (6 atoms, 120 k-points, with a search for the band edges over many further k-points): 9 s on 16 vCPUs (Intel Xeon).", "Together these used 5.9 vCPU-minutes."]}}